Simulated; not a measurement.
{"formula": "Ba4IrI2Br", "space_group": "P2/m", "property": "Mössbauer parameters", "of": {"nucleus": "193Ir"}, "method": {"name": "r²SCAN+rVV10", "program": "dft", "known_error": "These runs use's own PAW data, which differ from the ground state's."}, "notes": ["Spin–orbit coupling is left out, which can move the gradients at and beside Ir and I. In our tests it moved some heavy elements' by next to nothing, and Bi's in Bi₂Se₃ by over half."], "values": {"sites": {"Ir": {"isomer_shift_mm_per_s": 2.96, "quadrupole_splitting_mm_per_s": 4.91, "Vzz_1e21_V_per_m2": 31.0, "asymmetry": 0.4, "Vzz_axis": "towards a neighbouring Ba"}}}, "structure": {"cell": {"a": 8.31, "b": 4.542, "c": 8.669, "beta": 105.24}, "sites": [["Ba", "2m", 0.2224, 0, 0.7919], ["Ba", "2n", 0.2143, 0.5, 0.2032], ["Ir", "1a", 0, 0, 0], ["I", "1f", 0, 0.5, 0.5], ["I", "1g", 0.5, 0, 0.5], ["Br", "1e", 0.5, 0.5, 0]], "relaxed_in": "r²SCAN+rVV10", "starting_structure": "a calculated one from the Alexandria database"}, "ground_state": {"method": "r²SCAN+rVV10", "program": "dft", "energy_above_hull_meV_per_atom": 18, "magnetic_order": "none"}, "notes_on_the_results": {"notes": ["The parameters are for atoms at rest. Velocities are for the γ ray of 73 keV. The splitting has the sign of eQVzz, for the ground level's tabulated quadrupole moment Q of +751 mb (Stone, IAEA, INDC(NDS)-0833, 2021).", "By Löwdin's projections in the DFT code, Ir's d orbitals hold 8.28 electrons, and dxy + dx²−y² − (dxz + dyz)/2 − dz² is +0.12, with z along the axis of Vzz. These counts move charge from anions to cations, so they compare only between sites with like neighbours, and to about 0.03 electron. A positive imbalance makes Vzz more positive, but uneven p orbitals, which aren't counted, often outweigh it.", "The isomer shift is against Ir metal, from the density at the nucleus by a straight line that is fitted to the measured shifts of 7 sites. So few sites make the known error itself unsure, and five of them are complex ions, which we calculated in salts of our own choice."]}, "run_times": {"this_property": ["r²SCAN+rVV10 single point with electric field gradients (8 atoms, 1,248 k-points): 50 s on 16 vCPUs (Intel Xeon).", "r²SCAN+rVV10 single point with electric field gradients on a coarser k-mesh as a check (8 atoms, 560 k-points): 2.0 min on 4 vCPUs (Intel Xeon).", "r²SCAN+rVV10 single point (8 atoms, 294 k-points): 39 s on 16 vCPUs (Intel Xeon).", "Together these used 32 vCPU-minutes."]}}